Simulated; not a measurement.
{"formula": "KYTe2", "space_group": "R-3m", "property": "Seebeck coefficient against doping and temperature", "of": {"carriers": "holes"}, "method": {"name": "Boltzmann equation at a constant relaxation time, on r²SCAN's bands with spin–orbit coupling and without rVV10", "program": "The DFT code and BoltzTraP2 26.3.1", "known_error": "In our only tests with gaps over 1 eV in r²SCAN, on three oxides and TiCoSb, whose gaps reach 2.2 eV, it fell short of all 14 measured coefficients, typically by a third. Our checks add no k-points between the lines that a note describes, so a value can occasionally be off by several times what they show, above all where many bands cross near an edge, as in a supercell."}, "notes": ["Each mass is that of one parabolic band with as many holes and the same conductivity or Seebeck coefficient.", "The values without an axis are for grains of all orientations side by side.", "While one sign of carrier conducts, the coefficient depends on how the relaxation time changes with energy, and not on its length. The second set of values has scattering in proportion to the density of states, which in doped crystals missed measurements by more, nearly always falling short, and sometimes had the wrong sign.", "The highest power factor is sought among the dopings of 10¹⁷ to 10²¹ per cm³ that give the coefficient the carriers' own sign, and leave the Fermi level within 0.5 eV of the gap.", "Doping only moves the Fermi level in the static crystal's bands, which is crude at 10²¹ per cm³. Phonon drag and polarons are left out, and whether the crystal can be so doped or so heated isn't calculated.", "The remaining notes are on the crystal's structure and ground state.", "The gap in r²SCAN+rVV10 is typically 20 to 30% too narrow, by our tests.", "With spin–orbit coupling a gap in r²SCAN+rVV10 is usually too narrow, so it needn't be nearer the real one than the gap without."], "structure": {"cell": {"a": 4.464, "c": 24.301}, "sites": [["K", "3a", 0, 0, 0], ["Y", "3b", 0, 0, 0.5], ["Te", "6c", 0, 0, 0.2373]], "relaxed_in": "r²SCAN+rVV10", "starting_structure": "a calculated one from the Materials Project"}, "values": {"net_doping_per_cm3": [1e+18, 1e+19, 1e+20, 1e+21], "seebeck_coefficient_microvolt_per_K": {"300 K": [400, 212, 77, 25], "600 K": [504, 309, 140, 49], "900 K": [569, 373, 192, 73]}, "seebeck_coefficient_with_scattering_by_density_of_states_microvolt_per_K": {"300 K": [339, 153, 28, 2], "600 K": [432, 237, 73, 4], "900 K": [491, 294, 115, 10]}, "seebeck_coefficient_by_axis_microvolt_per_K": {"a": {"300 K": [400, 212, 78, 23], "600 K": [505, 310, 139, 46], "900 K": [567, 372, 189, 70]}, "c": {"300 K": [387, 197, 53, 41], "600 K": [494, 301, 152, 73], "900 K": [590, 398, 232, 96]}}, "conductivity_over_relaxation_time_1e18_per_ohm_m_s": {"300 K": [0.073, 0.7, 5.6, 29], "600 K": [0.059, 0.58, 5.0, 28], "900 K": [0.049, 0.48, 4.3, 27]}, "conductivity_over_relaxation_time_by_axis_1e18_per_ohm_m_s": {"a": {"300 K": [0.1, 0.99, 8.0, 38], "600 K": [0.084, 0.82, 7.1, 37], "900 K": [0.069, 0.68, 6.1, 36]}, "c": {"300 K": [0.014, 0.13, 0.78, 9.3], "600 K": [0.0097, 0.094, 0.73, 8.8], "900 K": [0.0083, 0.081, 0.74, 8.2]}}, "undoped_seebeck_coefficient_microvolt_per_K": {"600 K": 30, "900 K": -50}, "undoped_seebeck_coefficient_with_scattering_by_density_of_states_microvolt_per_K": {"600 K": 771, "900 K": 464}, "undoped_seebeck_coefficient_by_axis_microvolt_per_K": {"a": {"600 K": 146, "900 K": 21}, "c": {"600 K": -769, "900 K": -551}}, "undoped_conductivity_over_relaxation_time_1e18_per_ohm_m_s": {"600 K": 1.5e-05, "900 K": 0.0021}, "undoped_conductivity_over_relaxation_time_by_axis_1e18_per_ohm_m_s": {"a": {"600 K": 2e-05, "900 K": 0.0027}, "c": {"600 K": 5.7e-06, "900 K": 0.00077}}, "undoped_carriers_of_each_sign_per_cm3": {"600 K": 140000000000000.0, "900 K": 2.1e+16}, "fermi_level_below_the_valence_band_top_eV": {"300 K": [-0.05, 0.01, 0.13, 0.43], "600 K": [-0.17, -0.05, 0.11, 0.42], "900 K": [-0.32, -0.14, 0.06, 0.4]}, "conductivity_mass_in_electron_masses": {"300 K": [0.39, 0.4, 0.51, 0.99], "600 K": [0.48, 0.49, 0.57, 1.0], "900 K": [0.58, 0.58, 0.65, 1.1]}, "seebeck_mass_in_electron_masses": {"300 K": [0.48, 0.49, 0.57, 0.82], "600 K": [0.54, 0.55, 0.6, 0.83], "900 K": [0.6, 0.61, 0.64, 0.84]}, "highest_power_factor_over_relaxation_time_1e10_W_per_m_K2_s": {"300 K": 3.7, "600 K": 9.7, "900 K": 17}, "doping_at_that_power_factor_per_cm3": {"300 K": 4e+19, "600 K": 1e+20, "900 K": 2e+20}, "seebeck_coefficient_at_that_power_factor_microvolt_per_K": {"300 K": 126, "600 K": 142, "900 K": 140}, "gap_of_these_bands_eV": 1.34}, "ground_state": {"method": "r²SCAN+rVV10", "program": "dft", "energy_above_hull_meV_per_atom": 0, "magnetic_order": "none"}, "notes_on_the_results": {"notes": ["The bands have a gap of 1.34 eV, against a gap of 1.63 eV without spin–orbit coupling.", "Within 0.3 eV of their top, the valence bands have maxima at Γ (one valley) and at Γ (one valley, 0.24 eV lower).", "The sums count the calculated bands' states within 1.2 eV of the band edges, with BoltzTraP2's limit on the Fermi function's argument (fd._FD_XMAX) set to 60. For the second set, our script finds the mean squared velocity at each energy in bins of 0.005 meV, on up to eight randomly shifted k-meshes.", "BoltzTraP2 interpolated the bands from 1,337 k-points that symmetry leaves distinct, and misses further points near the edges by about 1 meV. The crystal's lattice planes lie up to 8.1 Å apart, so each k-point near a band edge was put on a line of 16 across the zone, at right angles to those planes. As a check, the sums were repeated with lines of half as many, and with a Fourier series that is smoother from one line to the next, each time with other random shifts. That changes the given tables of Seebeck coefficients and conductivities by 1% or less, with a coefficient's size taken as at least 86 μV/K and at most 500.", "The undoped values hang on the gap, and the coefficient above all on the assumption that electrons and holes have the same relaxation time. At 900 K the two sets disagree even in its sign, so the bands alone don't settle it. At 600 and 900 K they hold only for a perfect crystal, since a real one's defects can outnumber so few carriers. At 300 K so few carriers cross the gap that they aren't given."]}, "run_times": {"this_property": ["r²SCAN single point, 2 runs (4 atoms): 4 s (64 k-points) and 6 s (338 k-points) on 4 vCPUs (AMD EPYC).", "r²SCAN single point with band energies, 2 runs (4 atoms, 64 k-points): 4 s (bands at 8 k-points) and 5 s (bands at 51 k-points) on 4 vCPUs (AMD EPYC).", "r²SCAN+SOC single point with band energies (4 atoms, 64 k-points, bands at 42 k-points): 18 s on 4 vCPUs (Intel Xeon).", "r²SCAN+SOC single point with band energies, 2 runs (4 atoms, 64 k-points): 7 s (bands at 156 k-points) and 17 s (bands at 152 k-points) on 16 vCPUs.", "r²SCAN+SOC single point with band energies, 5 runs (4 atoms, 64 k-points): from 39 s (bands at 207 k-points) to 1.8 min (bands at 206 k-points) on 4 vCPUs (Intel Xeon), summing to 5.4 min.", "BoltzTraP2, band interpolation and Boltzmann transport, 3 runs (4 atoms, 6 bands): from 13 s (677 irreducible k-points) to 22 s (1,337 irreducible k-points) on 4 vCPUs (AMD EPYC), summing to 48 s.", "BoltzTraP2, band interpolation and search for valleys (4 atoms, 6 bands, 310 irreducible k-points): 3 s on 4 vCPUs (AMD EPYC).", "Together these used 34 vCPU-minutes."]}}